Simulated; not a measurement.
{"formula": "Pt3Zn5", "space_group": "Cmmm", "property": "orbital make-up of the electronic states", "method": {"name": "r²SCAN, with Löwdin's projections of the states", "program": "our DFT code", "known_error": "In our tests on 61 crystals, our DFT code and VASP agreed within 0.05 eV on a centre and 1 point on a share nine times in ten, but another choice of orbitals often changes a share by 10 to 60% of itself, and typically moves a centre by 0.1 eV, or by 0.3 for an early metal's d and 0.7 for a metal's p."}, "notes": ["Our DFT code projects the states on free atoms' orbitals, made orthogonal by Löwdin's method, and our own script averages over energy, so counts and shares are approximate.", "A shell's centre is the mean energy of the middle 80% of its filled states, over all its element's atoms, and its marks are the means around their 10% and 90% points. Its count includes its share of the bonds, so a formally empty shell has one too.", "In our tests against measurement (in arXiv:1505.05245 and arXiv:2007.11150), r²SCAN put the d states of Zn and Cd 1.6 to 3.2 eV too high.", "Energies are from the Fermi level, and states are counted down to −12 eV, or −17 for Zn 3d. A shell may have gaps between its marks, so its centre is a mean and needn't be a level. Weight in a distant band can pull a mark far out, and the centre too.", "Densities of states are of both spins, and are converged to about 5%, except beside narrow peaks and in dips. Those at the Fermi level are averaged over about 0.1 eV, so beside a steep edge they take in its tail.", "These states are calculated without spin–orbit coupling, which would split Pt 5d."], "caution": "Some of these results are doubtful; see the notes after them.", "values": {"filled_shells": {"Pt 5d": {"electrons_per_atom": 9.3, "centre_eV": -3.75, "lower_mark_eV": -6.4, "upper_mark_eV": -2.1}, "Zn 3d": {"electrons_per_atom": 10.0, "centre_eV": -7.81, "lower_mark_eV": -8.4, "upper_mark_eV": -6.9}}, "states_at_the_fermi_level_per_eV_per_atom": 0.22, "mean_states_per_eV_per_atom_in_ranges_from_the_fermi_level": {"−1.5 to 0 eV": 0.25, "−0.3 to 0 eV": 0.2, "0 to 0.3 eV": 0.28, "0 to 1.5 eV": 0.28}, "shares_at_the_fermi_level_percent": {"Pt 5d": 27, "Zn 3d": 2, "the rest": 71}, "states_at_the_fermi_level_per_eV_per_atom_of_its_element": {"Pt 5d": 0.16, "Zn 3d": 0.006}}, "structure": {"cell": {"a": 7.336, "b": 7.667, "c": 4.023}, "sites": [["Pt", "2a", 0, 0, 0], ["Pt", "4h", 0.2853, 0, 0.5], ["Zn", "2b", 0.5, 0, 0], ["Zn", "4e", 0.25, 0.25, 0], ["Zn", "4j", 0, 0.22, 0.5]], "relaxed_in": "r²SCAN", "starting_structure": "a calculated one from the Alexandria database"}, "ground_state": {"method": "r²SCAN", "program": "our DFT code", "energy_above_hull_meV_per_atom": 29, "magnetic_order": "none"}, "notes_on_the_results": {"notes": ["Within 1.5 eV of the Fermi level the density of states, per eV and atom and averaged over about 0.1 eV, is highest (0.38) at the lower end of that range. Within 1.5 eV of the Fermi level it is lowest (0.20) at −0.15 eV.", "The rest of the states lies in shells that aren't named, such as most elements' outer s, or in no orbital, as between the atoms. At the Fermi level it is so large that the named shells are a poor description. Most metals' empty p shells aren't projected on, so their neighbours' counts and shares take in part of that weight."]}, "run_times": {"this_property": ["Our DFT code, r²SCAN single point with density of states (8 atoms, 441 k-points, 2,704-point k-mesh for the density of states): 19 s on 16 vCPUs (AMD EPYC)."]}}